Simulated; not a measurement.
{"formula": "C12H12Br3N2Sb", "space_group": "P-1", "property": "relaxed structure and formation energy", "method": {"name": "r²SCAN+rVV10", "program": "dft", "known_error": "On molecular and organic crystals with hydrogen in our tests, none with a Hubbard U, it put 14 formation energies 0.1 eV per atom below their measured enthalpies, and made volumes 5% too small, on average. Its competing phases and elements may have used any of our builds. Put on one zero, their energies agreed within 0.13 meV per atom in nine of ten, but about one magnetic run in fifty ended in another state."}, "notes": ["The values with spin–orbit coupling rest on a further run, with no atom moved. All the others leave it out.", "The hull is built from a list of measured and predicted phases of these elements, in the same method. Most of those were relaxed by a learned potential and then loosely by DFT, which in a few left the potential's cell as it was.", "The formation energy leaves out zero-point energy, which matters with so much hydrogen.", "An organic compound can lie far above the hull and still keep, since its bonds change only over high barriers.", "The groups are judged by their atoms' distances, and leave out bonds to metals.", "A label such as N1 counts that element's sites, in the structure's order.", "Our list of phases has no other structure of this formula, so none was compared.", "The gap in r²SCAN+rVV10 is typically 20 to 30% too narrow, by our tests."], "values": {"formation_energy_eV_per_atom": -0.127, "energy_above_hull_meV_per_atom": 186, "cohesive_energy_eV_per_atom": 4.71, "band_gap_eV": 2.67, "gap_is_direct": true, "least_direct_gap_eV": 2.67, "density_g_per_cm3": 2.4, "volume_Å3_per_atom": 12.6, "magnetic_order": "none", "formation_energy_with_spin_orbit_eV_per_atom": -0.125, "band_gap_with_spin_orbit_eV": 2.64, "least_direct_gap_with_spin_orbit_eV": 2.64, "covalent_groups_of_non_metals_per_formula_unit": {"C12H12N2": 1}, "dimensions_of_bonding": 1, "is_polar": false, "nearest_neighbours_Å": {"H–C": 1.08, "N–C": 1.34, "C–C": 1.38, "N–Sb": 2.42, "Sb–Br": 2.61, "H–Br": 2.87}, "neighbours": {"N1 and N2": "2 C at 1.34 Å (119° apart) and 1 Sb at 2.42 to 2.47 Å", "H1, H2, H3, H4, H5, H6, H7, H8, H9, H10, H11 and H12": "1 C at 1.08 to 1.10 Å", "C1, C3, C4 and C8": "1 H at 1.08 to 1.09 Å, 1 N at 1.34 Å and 1 C at 1.38 Å (N–C–C 122°)", "C2, C6, C7 and C12": "1 H at 1.08 to 1.09 Å and 2 C at 1.38 to 1.40 Å (C–C–C 119 to 120°)", "C5 and C11": "3 C at 1.39 to 1.50 Å", "C9 and C10": "2 H at 1.09 to 1.10 Å (108 to 109° apart) and 2 C at 1.50 to 1.54 Å (C–C–C 109 to 112°)", "Sb": "2 N at 2.42 and 2.47 Å and 4 Br (2 at 2.61 to 2.62 and 2 at 3.01 to 3.16 Å)", "Br1 and Br3": "1 Sb at 2.61 to 2.62 Å", "Br2": "4 H at 2.87 to 2.96 Å (bonded to other atoms) and 2 Sb at 3.01 and 3.16 Å (Sb–Br–Sb 86°)"}, "shortest_distances_of_other_pairs_Å": {"C–Sb": 3.3}, "lowest_mixture_of_other_formulas": [{"formula": "NH4Br", "space_group": "P-43m", "share_of_atoms": 0.4, "formation_energy_eV_per_atom": -0.6, "structure_is_from": "the Materials Project"}, {"formula": "C", "share_of_atoms": 0.367}, {"formula": "CH4", "space_group": "I-43m", "share_of_atoms": 0.167, "formation_energy_eV_per_atom": -0.258, "structure_is_from": "the Materials Project"}, {"formula": "SbBr3", "space_group": "Pnma", "share_of_atoms": 0.044, "formation_energy_eV_per_atom": -0.663, "structure_is_from": "the Materials Project"}, {"formula": "Sb", "share_of_atoms": 0.022}], "energy_above_that_mixture_meV_per_atom": 186}, "structure": {"cell": {"a": 8.821, "b": 9.443, "c": 10.372, "alpha": 68.94, "beta": 70.04, "gamma": 79.62}, "sites": [["N", "2i", 0.1111, 0.1257, 0.2132], ["N", "2i", 0.2481, 0.243, 0.7341], ["H", "2i", 0.0328, 0.6894, 0.8691], ["H", "2i", 0.1014, 0.4294, 0.6594], ["H", "2i", 0.149, 0.5018, 0.1026], ["H", "2i", 0.2652, 0.9538, 0.2973], ["H", "2i", 0.2889, 0.6183, 0.6212], ["H", "2i", 0.2915, 0.491, 0.3693], ["H", "2i", 0.4062, 0.0694, 0.8105], ["H", "2i", 0.4134, 0.5498, 0.1039], ["H", "2i", 0.392, 0.7562, 0.2226], ["H", "2i", 0.4351, 0.3349, 0.3998], ["H", "2i", 0.4603, 0.1287, 0.2729], ["H", "2i", 0.4412, 0.6055, 0.8678], ["C", "2i", 0.0785, 0.2759, 0.1601], ["C", "2i", 0.18, 0.3809, 0.1444], ["C", "2i", 0.2148, 0.3932, 0.6847], ["C", "2i", 0.2463, 0.0758, 0.2515], ["C", "2i", 0.3213, 0.33, 0.1845], ["C", "2i", 0.3203, 0.4976, 0.663], ["C", "2i", 0.3536, 0.1737, 0.2382], ["C", "2i", 0.3865, 0.1919, 0.7673], ["C", "2i", 0.4149, 0.4475, 0.3253], ["C", "2i", 0.4342, 0.436, 0.1758], ["C", "2i", 0.4669, 0.4459, 0.693], ["C", "2i", 0.4977, 0.2891, 0.7485], ["Sb", "2i", 0.0655, 0.051, 0.7736], ["Br", "2i", 0.0252, 0.7514, 0.4424], ["Br", "2i", 0.203, 0.8176, 0.021], ["Br", "2i", 0.2965, 0.9269, 0.6016]], "relaxed_in": "r²SCAN+rVV10", "before_relaxation": {"source": "a measured one from the Crystallography Open Database", "space_group": "P-1", "cell": {"a": 8.912, "b": 9.458, "c": 10.555, "alpha": 68.22, "beta": 71.67, "gamma": 80.17}, "sites": [["N", "2i", 0.104, 0.1156, 0.2135], ["N", "2i", 0.2496, 0.2544, 0.7326], ["H", "2i", 0.0324, 0.6984, 0.8458], ["H", "2i", 0.1269, 0.4422, 0.651], ["H", "2i", 0.1352, 0.4754, 0.1314], ["H", "2i", 0.2699, 0.9616, 0.2701], ["H", "2i", 0.3007, 0.6149, 0.6204], ["H", "2i", 0.3067, 0.4726, 0.3615], ["H", "2i", 0.4035, 0.0981, 0.8134], ["H", "2i", 0.4062, 0.5298, 0.1125], ["H", "2i", 0.4171, 0.7377, 0.2098], ["H", "2i", 0.4364, 0.3322, 0.3861], ["H", "2i", 0.4509, 0.1274, 0.244], ["H", "2i", 0.463, 0.6089, 0.8638], ["C", "2i", 0.067, 0.2655, 0.1736], ["C", "2i", 0.1665, 0.3696, 0.1594], ["C", "2i", 0.2221, 0.4048, 0.6782], ["C", "2i", 0.2428, 0.0681, 0.24], ["C", "2i", 0.3132, 0.32, 0.1862], ["C", "2i", 0.3256, 0.5086, 0.6593], ["C", "2i", 0.3513, 0.1665, 0.226], ["C", "2i", 0.3825, 0.2048, 0.7729], ["C", "2i", 0.4151, 0.4349, 0.3205], ["C", "2i", 0.4276, 0.4265, 0.1771], ["C", "2i", 0.4656, 0.4577, 0.6973], ["C", "2i", 0.4909, 0.3024, 0.7582], ["Sb", "2i", 0.0683, 0.0613, 0.7732], ["Br", "2i", 0.0317, 0.7424, 0.4337], ["Br", "2i", 0.1965, 0.8171, 0.0179], ["Br", "2i", 0.2903, 0.9508, 0.604]]}}, "measured": ["Measured at 200 K: a = 8.912 Å, b = 9.458 Å, c = 10.555 Å, α = 68.22°, β = 71.67° and γ = 80.17° (Sorg et al., Dalton transactions, 2020; COD 7703806). The relaxed volume is 3.4% smaller. In the measured cell, the relaxed fractional coordinates put every atom but H within 0.24 Å of its measured place, and every H within 0.35 Å. A measured place of H is often rough, above all where it was found with X-rays, which hardly see H and put it too near the atom that it is bonded to."], "notes_on_the_results": {"notes": ["DFT reaches this structure both by itself and after a learned potential has taken the relaxation's first steps. No distortion of lower symmetry was looked for, except any that an order of spins or orbitals brings, so the crystal may be unstable against one.", "Through its 2 N and 4 Br, Sb shares an edge with 1 Sb. That count leaves out C.", "The strongest bonds, judged by their lengths, form chains, and the shortest contact between those is H–H at 2.24 Å. Between atoms other than H it is C–C at 3.41 Å.", "The formation energy is relative to N₂ molecules, H₂ molecules, graphite, rhombohedral Sb and solid Br₂.", "No moments survive from a start with parallel spins.", "The band gap is direct, at the zone-boundary point k = (0.5, 0.5, 0). Here k is in the reciprocal axes of the conventional cell."]}, "run_times": {"relaxation_and_ground_state": ["The learned potential PET-MAD, first guess at the structure, which DFT may not use (60 atoms): 40 s on 4 vCPUs (AMD EPYC).", "r²SCAN+rVV10 single point, 3 runs (60 atoms, 12 k-points): from 9 s to 19 s (spin-polarised) on 16 vCPUs (AMD EPYC), summing to 44 s.", "r²SCAN+rVV10 relaxation, 5 runs (60 atoms): from 10 s (12 k-points, 2 steps) to 57 s (12 k-points, 16 steps) on 16 vCPUs (AMD EPYC), summing to 2.7 min.", "r²SCAN+rVV10 single point with band energies, 2 runs (60 atoms, 12 k-points): 21 s (bands at 38 k-points) and 39 s (bands at 69 k-points) on 16 vCPUs (AMD EPYC).", "r²SCAN+rVV10+SOC single point with band energies (60 atoms, 12 k-points, bands at 11 k-points): 28 s on 16 vCPUs (AMD EPYC).", "Together these used 81 vCPU-minutes."]}}